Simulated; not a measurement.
{"formula": "SrPbGeO5", "space_group": "C2/c", "property": "spin–orbit splittings at the band edges", "method": {"name": "r²SCAN with spin–orbit coupling", "program": "dft", "known_error": "In our tests on 11 semiconductors with no atom heavier than tellurium, r²SCAN's split-off energies were typically 5% under the measured ones (in Carrier and Wei, arXiv:cond-mat/0403409), while its gaps are usually too narrow, and its spin splittings have had only one test against measurement (Sakano et al., arXiv:1205.3005)."}, "notes": ["The bands, and so the gap, were made self-consistent with spin–orbit coupling, with no atom moved.", "The crystal has an inversion, which with time reversal keeps every level twofold, so no band's spins are split.", "Coordinates of k are in the reciprocal axes of the conventional cell.", "The remaining notes are on the crystal's structure and ground state.", "The gap in r²SCAN is typically 20 to 30% too narrow, by our tests."], "values": {"r²SCAN_gap_without_the_coupling_eV": 1.93, "r²SCAN_gap_with_the_coupling_eV": 1.94, "valence_top_at": "zone-boundary point k = (0.5, 0.5, 0)", "conduction_bottom_at": "Γ", "valence_spin_splitting_meV": 0, "valence_spin_splitting_coefficient_α_eV_Å": 0, "conduction_spin_splitting_meV": 0, "conduction_spin_splitting_coefficient_α_eV_Å": 0}, "structure": {"cell": {"a": 7.026, "b": 9.586, "c": 7.42, "beta": 113}, "sites": [["Sr", "4e", 0, 0.3414, 0.25], ["Pb", "4a", 0, 0, 0], ["Ge", "4e", 0, 0.6846, 0.25], ["O", "4e", 0, 0.0895, 0.25], ["O", "8f", 0.1128, 0.2119, 0.6214], ["O", "8f", 0.1734, 0.4305, 0.9237]], "relaxed_in": "r²SCAN", "starting_structure": "a calculated one from the Alexandria database"}, "ground_state": {"method": "r²SCAN", "program": "dft", "energy_above_hull_meV_per_atom": 0, "magnetic_order": "none"}, "notes_on_the_results": {"notes": ["Without the coupling, neither edge is a threefold level that lies clear of the other bands, so no split-off energy is given."]}, "run_times": {"this_property": ["r²SCAN+SOC single point with band energies (16 atoms, 45 k-points, with a search for the band edges over many further k-points): 14 s on 16 vCPUs (Intel Xeon)."]}}